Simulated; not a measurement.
{"formula": "Zr3SiO8", "space_group": "I-42m", "property": "point defect", "of": {"defect": "Cl on O's site", "site": ["O", "8i", 0.201, 0.201, 0.4161]}, "method": {"name": "r²SCAN supercell at one k-point, searched from several starting structures in PBEsol, relaxed in VASP, given its energies by single points in our DFT code, corrected for its size, and set against HSE06's band edges", "program": "VASP 6.6.1 for the supercells' structures, with our DFT code for their energies, our DFT code for the band edges and the permittivity, and pydefect 0.10.1 for the correction", "known_error": "Twenty donors' levels were 0.15 eV from measured ones on average, but the seven deeper than 0.1 eV were 0.4 off and the worst 1.4; formation energies were 0.5 eV off for Schottky and Frenkel pairs, nearly all in halides, and a like calculation of neutral oxygen vacancies was 0.8 eV off. All those tests but the oxygen vacancies' had VASP's energies for the supercells, and not our DFT code's. The cells weren't relaxed again in our DFT code, which would usually change the energies only slightly. A capture's relaxation and emission peak are more sensitive to that."}, "notes": ["The remaining notes are on the crystal's structure and ground state.", "The gap in r²SCAN is typically 20 to 30% too narrow, by our tests."], "caution": "Some of these results are doubtful; see the notes after them.", "structure": {"cell": {"a": 4.966, "c": 10.455}, "sites": [["Zr", "2a", 0, 0, 0], ["Zr", "4d", 0, 0.5, 0.25], ["Si", "2b", 0, 0, 0.5], ["O", "8i", 0.1893, 0.1893, 0.1613], ["O", "8i", 0.201, 0.201, 0.4161]], "relaxed_in": "r²SCAN", "starting_structure": "a calculated one from the Open Quantum Materials Database"}, "values": {"host_band_gap_eV": 5.66, "stable_charges": [1, 0], "further_charges_may_be_stable": true, "transition_levels": [{"charges": "+1/0", "above_valence_band_eV": 4.86, "below_conduction_band_eV": 0.79, "kind": "electron localised at the defect"}], "formation_energy_with_fermi_level_at_valence_band_top_eV": {"+1": -2.16, "0": 2.71}, "formation_energy_with_fermi_level_in_mid_gap_eV": 0.67, "growth_for_these_energies": {"favours_the_defect": "most", "chemical_potentials_from_elements_at_0_K_eV": {"Cl": -2.11, "O": -4.58}, "in_equilibrium_with": ["the phases into which the crystal would decompose, in its place", "solid ZrSiO₄ from the Materials Project", "solid Zr₆SiCl₁₄ (structure by analogy)"]}, "unpaired_electrons": {"+1": 0, "0": 1}, "capture_of_a_carrier": {"charge_before": 0, "captures": "hole", "zero_phonon_line_eV": 4.86, "relaxation_energy_eV": 0.75, "mean_phonon_energy_meV": 78, "huang_rhys_factor": 9.7, "classical_barrier_to_nonradiative_capture_eV": 5.6, "emission_peak_if_radiative_eV": 4.11, "emission_width_at_300_K_eV": 0.6}}, "ground_state": {"method": "r²SCAN", "program": "our DFT code", "energy_above_hull_meV_per_atom": 47, "magnetic_order": "none"}, "notes_on_the_results": {"notes": ["Charges from +1 to −1 were calculated, in a supercell of 96 atoms whose images lie 9.9 Å apart. There, at one mean-value k-point, away from Γ, VASP relaxed eight defect structures with PBEsol, and then, with r²SCAN, the best at each charge that the defect held. A relaxation stops, often at its first step in the second functional, once it is predicted to gain under 4 meV more in the first or 8 meV in the second, and that gain is counted. One that runs out of steps may have up to 50 meV left. The size correction (after Kumagai and Oba) uses a static permittivity of 16 to 24 by axis. Of two sites it is on the one that is lowest at a charge of +1, by 1.06 eV in PBEsol. Its other charges were started only there, and on another site its levels may differ.", "Aligned by the mean electrostatic potential, HSE06's valence-band top lies 0.76 eV below r²SCAN's, and its conduction-band bottom 0.37 eV above r²SCAN's, whose gap is 4.53 eV with the supercell's settings. Unless it is said below, a deep level stays put while those edges move, so its depth changes by that edge's shift.", "The formation energies and levels are from single points in our DFT code with r²SCAN, at the same k-point, on the structures that VASP relaxed: the perfect cell's and the defect's at a charge of +1, and also as the trapped electron distorts it. The elements' energies are our DFT code's too, as the chemical potentials are. The structures, the spins, the orbitals that decide which states count and the relaxation that follows a capture are VASP's. So are r²SCAN's own gap and band edges above, and the energy by which the perfect crystal traps a carrier, which therefore compares only roughly with the energies here.", "At the level (+1/0) the electron is localised on a single Zr (one with 1 Cl and 7 O neighbours). Its energy is taken from the orbital that it fills, in the distorted cell with that orbital empty, since r²SCAN would spread it out, and moves with the conduction-band bottom from r²SCAN to HSE06. It isn't known whether the defect can turn negative, since no starting structure put a second electron into the first one's distortion.", "At a charge of +1, it has 1 Si at 2.30 Å, 3 Zr at 2.53 to 2.65 Å and 8 O at 2.70 to 2.76 Å, where O had 1 Si at 1.66 Å, 3 Zr at 2.28 to 2.49 Å and 8 O at 2.61 to 2.72 Å, and one Si atom has moved 0.8 Å away from the defect's site. At a charge of 0 the defect has the localised electron. 80% of its orbital is on one Zr. The Zr's 7 bonds to O, of 2.08 to 2.25 Å, lengthen by between 0.04 and 0.11 Å, and its bond to Cl, of 2.53 Å, hardly changes.", "These energies put the crystal 47 meV per atom above its competing phases of other formulas, so it is taken as level with them, which narrows the chemical potentials' range or fixes them.", "At a charge of 0 the defect can capture a hole from the valence-band top, which frees 4.86 eV. The atoms then move, by 1.4 amu^½ Å in mass-weighted distance, and give 0.75 eV to phonons, so the emission peaks at 4.11 eV. Of that relaxation, 0.30 eV is the correction for the cell's size, mostly for the ions' polarisation beyond it. The motion and its forces are only those within the cell. By the forces that set off that motion, the phonons' mean energy is 78 meV, and so the Huang–Rhys factor is 9.7. That makes the band 0.57 eV wide at half its height in the cold, and 0.60 eV at 300 K. The two states' parabolas cross 5.6 eV up, which is the classical barrier to capture without light. Any error in HSE06's gap passes into these energies. Stiff modes rule the phonons' mean energy, so the Huang–Rhys factor is a lower bound. The hole is taken from its band's edge, though by this method it first traps itself in this crystal, by 0.48 eV, which would lower the zero-phonon line by as much. In our tests in GaN, this method's emission peaks were 0.15 to 0.9 eV too low.", "At a charge of −1 the extra electrons spread widely from each of the search's usual starting structures that settled in PBEsol, whose conduction band lies too low. So three distorted starting structures were relaxed again at a k-point where that band lies 0.14 eV higher. None gave a settled structure with those electrons localised in the gap. A DX centre isn't ruled out.", "By this method an electron also traps itself in the perfect crystal, by 0.57 eV, so no more than the rest of its depth binds it to the defect.", "Cl₂ and O₂ are taken as no richer than at 1000 K and 1 bar, and all else is at 0 K. With the Fermi level less than 2.16 eV above the valence-band top its energy is below zero, so it would form until it had pushed the Fermi level back.", "Only the nearest neighbours are listed, so longer bonds may be left out. HSE06 often makes so wide a gap too narrow, by a few tenths of an eV or, in the widest, by over 2 eV, so levels may lie further from one edge or both than is given, and one just inside the true gap may be missed. The edges' error also passes into the formation energies of charged states, and of those with a shallow or localised carrier."]}, "run_times": {"this_property": ["Our DFT code, r²SCAN single point, 4 runs: from 5 s (12 atoms, 75 k-points) to 33 s (96 atoms, 1 k-point, charged cell) on 4 vCPUs (Intel Xeon), summing to 93 s.", "Our DFT code, HSE06 single point with band energies (12 atoms, 75 k-points, bands at 4 k-points): 84 s on 16 vCPUs (AMD EPYC).", "Our DFT code, r²SCAN single point with band energies, 2 runs (12 atoms, 147 k-points): 6 s (bands at 4 k-points) and 14 s (bands at 18 k-points) on 4 vCPUs (Intel Xeon).", "Our DFT code, r²SCAN DFPT Γ-point phonons, permittivity and Born charges with their ground state (12 atoms, 75 k-points, further k-points of its own for the field's response): 13 s on 16 vCPUs (AMD EPYC).", "pydefect, finite-size charge corrections, 14 runs: 3 to 6 s each on 4 vCPUs (AMD EPYC), summing to 47 s.", "Its runs, timed or not, include those on the perfect crystal, and any on an element, but not those behind its hull of competing phases."]}}